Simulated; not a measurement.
{"formula": "Pd6CuTe", "space_group": "C2/m", "property": "electric field gradients and quadrupole couplings", "method": {"name": "r²SCAN", "program": "our DFT code", "known_error": "In our tests on 74 crystals, 83 quadrupole couplings of various elements lay typically 10% from the measured ones, and within 25% four times in five, though small ones can be far off."}, "notes": ["The gradients are for atoms at rest. Vzz is the tensor's principal value of largest size. A coupling is the size of eQVzz/h, for the isotope's tabulated quadrupole moment Q (Stone, IAEA, INDC(NDS)-0833, 2021). A site's number counts its element's sites in the structure's order.", "Spin–orbit coupling is left out, which can move the gradients at and beside Te. In our tests it moved some heavy elements' by next to nothing, and Bi's in Bi₂Se₃ by over half."], "caution": "Some of these results are doubtful; see the notes after them.", "values": {"sites": {"Pd1": {"Vzz_1e21_V_per_m2": 5.2, "asymmetry": 0.19, "isotope": "105Pd", "quadrupole_coupling_size_MHz": 83.0, "highest_NQR_line_MHz": 24.7}, "Pd2": {"Vzz_1e21_V_per_m2": 5.07, "asymmetry": 0.75, "isotope": "105Pd", "quadrupole_coupling_size_MHz": 81.0, "highest_NQR_line_MHz": 22.3}, "Pd3": {"Vzz_1e21_V_per_m2": -3.78, "asymmetry": 0.57, "isotope": "105Pd", "quadrupole_coupling_size_MHz": 60.3, "highest_NQR_line_MHz": 17.1}, "Cu": {"Vzz_1e21_V_per_m2": 0.91, "asymmetry": 0.29, "Vzz_axis": "at 43° to its shortest bond (to Pd)", "isotope": "63Cu", "quadrupole_coupling_size_MHz": 4.83, "highest_NQR_line_MHz": 2.45}, "Te": {"Vzz_1e21_V_per_m2": -6.33, "asymmetry": 0.02}}}, "structure": {"cell": {"a": 8.561, "b": 4.106, "c": 7.898, "beta": 117.7}, "sites": [["Pd", "4i", 0.2399, 0, 0.8754], ["Pd", "4i", 0.2494, 0, 0.3694], ["Pd", "4i", 0.4975, 0, 0.7698], ["Cu", "2a", 0, 0, 0], ["Te", "2c", 0, 0, 0.5]], "relaxed_in": "r²SCAN", "starting_structure": "a calculated one from the Alexandria database"}, "ground_state": {"method": "r²SCAN", "program": "our DFT code", "energy_above_hull_meV_per_atom": 31, "magnetic_order": "none"}, "notes_on_the_results": {"notes": ["By Löwdin's projections, Cu's d orbitals hold 9.78 electrons, and dxy + dx²−y² − (dxz + dyz)/2 − dz² is +0.01, with z along the axis of Vzz. These counts move charge from anions to cations, so they compare only between sites with like neighbours, and to about 0.03 electron. A positive imbalance makes Vzz more positive, but uneven p orbitals, which aren't counted, often outweigh it.", "The gradient at Pd1, Pd2 and Pd3 is what is left of large parts that cancel. In our repeats of gradients over 0.3 × 10²¹ V/m² that passed our other checks, our DFT code's and VASP's sizes differed by over a quarter at 3 of 36 sites of Pd and 12 of 55 of Pt.", "At Pd1, Pd2, Pd3 and Te, a coarser mesh of k-points may change the gradient by up to a quarter, or by 0.04 × 10²¹ V/m² where it is small."]}, "run_times": {"this_property": ["Our DFT code, r²SCAN single point with electric field gradients, 2 runs (8 atoms): 24 s (1,728 k-points) and 61 s (3,600 k-points) on 16 vCPUs (AMD EPYC).", "Our DFT code, r²SCAN single point (8 atoms, 720 k-points): 21 s on 16 vCPUs (AMD EPYC).", "Together these used 28 vCPU-minutes."]}}